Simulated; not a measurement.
{"material": "amorphous Al₆₁Si₂₁La₁₈ oxynitride with 40% N", "nominal_atomic_percent": {"Al": 26.1, "La": 7.7, "N": 22.89, "O": 34.33, "Si": 8.98}, "how_its_cells_were_made": "The learned potential PET-MAD-S 1.6 cooled 6 melts of about 98 atoms (starting temperature 3700 to 4200 K) at 81 to 92 K/ps, with its pressure corrected to DFT's, to 45% of their starting temperature, and then to 300 K in a few ps. VASP, in r²SCAN+rVV10 without spin, then relaxed each glass's atoms and volume at 0 K. Springs kept the hot anions from pairing. So fast a quench leaves more disorder than a real glass has, and the composition may really crystallise or unmix.", "cell": "Number 5 of 6. One cell's values scatter about the glass's.", "atoms_in_the_cell": {"Al": 27, "La": 8, "N": 23, "O": 36, "Si": 9}, "structure": {"method": "A learned potential's quench, last relaxed in r²SCAN+rVV10 by our DFT code.", "cubic_cell_side_angstrom": 10.845, "positions_angstrom": {"Al": [[5.76, 7.87, 10.84], [5.98, 4.63, 5.45], [1.49, 2.34, 1.24], [5.82, 9.65, 2.85], [5.11, 7.59, 6.8], [8.23, 1.39, 9.16], [3.19, 5.46, 4.02], [0.63, 3.97, 4.68], [7.57, 1.22, 1.88], [9.62, 10.31, 7.24], [7.02, 9.52, 5.82], [0.6, 7.59, 8.11], [2.04, 7.6, 2.63], [10.08, 2.54, 2.38], [1.45, 0.25, 6.38], [7.56, 2.8, 3.9], [6.51, 3.71, 8.35], [8.82, 4.8, 6.08], [3.54, 0.74, 2.64], [3.99, 9.33, 0.91], [3.57, 2.75, 5.2], [4.19, 10.57, 5.44], [9.9, 7.53, 1.64], [9.16, 0.92, 5.03], [0.73, 5.01, 2.27], [2.45, 8.22, 5.71], [2.96, 4.95, 0.84]], "La": [[6.21, 6.67, 3.25], [10.36, 7.73, 5.03], [0.72, 10.28, 0.51], [8.31, 7.29, 8.47], [5.01, 2.13, 10.59], [10.24, 4.41, 10.27], [5.73, 10.28, 8.68], [2.03, 4.99, 7.48]], "N": [[7.81, 0.81, 0.04], [6.57, 8.58, 7.29], [1.37, 2.65, 8.05], [10.56, 5.44, 3.94], [2.4, 5.81, 2.36], [5.27, 2.97, 5.95], [9.47, 9.11, 0.73], [3.32, 6.05, 10.27], [0.81, 3.21, 2.96], [10.35, 3.72, 6.22], [6.12, 6.36, 9.81], [4.29, 8.79, 10.04], [3.97, 6.86, 8.05], [6.36, 2.43, 2.55], [10.52, 0.94, 6.39], [7.83, 4.58, 4.42], [1.35, 7.07, 6.54], [2.43, 4.23, 5.23], [5.3, 8.3, 1.73], [8.88, 1.54, 3.31], [4.06, 3.52, 1.2], [4.9, 4.68, 3.77], [6.67, 1.89, 8.18]], "O": [[0.33, 8.11, 2.8], [9.12, 4.06, 2.04], [7.15, 3.83, 10.04], [4.4, 10.43, 3.7], [7.27, 10.29, 2.03], [5.5, 6.31, 5.7], [1.44, 4.03, 0.53], [10.75, 6.07, 8.72], [6.5, 8.93, 4.3], [10.18, 8.74, 7.66], [3.88, 1.26, 8.69], [10.6, 1.84, 0.85], [9.54, 2.45, 8.6], [10.75, 6.09, 1.09], [5.82, 0.2, 6.13], [2.99, 1.03, 5.74], [1.64, 0.02, 8.14], [8.64, 6.76, 2.77], [3.9, 2.24, 3.5], [7.05, 9.01, 10.38], [8.94, 6.53, 6.33], [4.82, 4.22, 8.72], [1.46, 9.64, 5.41], [8.53, 5.99, 10.51], [2.08, 1.43, 10.47], [1.68, 8.21, 9.36], [1.92, 0.78, 2.1], [7.69, 1.89, 5.55], [4.48, 0.18, 1.21], [2.94, 7.37, 4.23], [6.54, 5.33, 1.42], [8.42, 10.67, 8.4], [7.29, 4.58, 7.07], [8.7, 10.09, 5.63], [2.43, 8.89, 1.49], [4.0, 9.0, 6.23]], "Si": [[3.18, 7.62, 9.46], [4.63, 5.76, 9.21], [4.91, 3.36, 2.67], [6.32, 1.8, 6.51], [2.24, 1.39, 8.83], [9.03, 5.2, 3.25], [10.66, 2.47, 7.34], [7.09, 5.31, 10.79], [8.03, 9.95, 0.5]]}}, "density": {"method": "The volume that VASP's r²SCAN+rVV10 gave after the learned potential's quench.", "known_error": "It was 4% from the measured density (root mean square) in 45 oxide glasses and dense films.", "g_per_cm3": 3.89}, "thermal_conductivity": {"method": "Calculated by the harmonic theory of Allen and Feldman, in r²SCAN+rVV10 without spin, by our plane-wave PAW DFT code. That relaxed the cell's atoms again at its volume, to 0.003 eV/Å, and found its force constants by perturbation theory, at 500 eV and Γ. They were interpolated to 4×4×4 wavevectors, with the long-ranged forces of the Born charges. A mode's diffusivity sums its couplings to the others by the heat flux, and we gave that sum's delta function a Gaussian's standard deviation of 1.4 meV, which is four spacings of the lower half of the modes. The modes have Bose–Einstein statistics, and the structure is frozen at every temperature. Anharmonicity, the long free paths of sound waves, any electrons' heat and a film's interfaces are left out.", "known_error": "It usually reads low, and it failed its check on films. For about 55 bulk oxide glasses at room temperature, it gave a median 0.8 of the measured value, and 0.65 to 1.1 for eight in ten. About a quarter of those were measured as diffusivities, which we multiplied by our own heat capacities. For 19 oxide and nitride films the median was 0.8 too, but that range was 0.5 to 1.6, and it predicted the changes between one laboratory's films no better than assuming none. In–Zn and In–Ga–Zn oxides read 0.45 to 0.75, and no oxide of Hf or Zr could be checked. Other temperatures are nearly unchecked, and the cold values can be much lower still, as Si₃N₄'s was at 100 K.", "at_300_k_w_per_m_k": 0.927, "along_x_y_and_z_at_300_k_w_per_m_k": [0.941, 0.96, 0.882], "by_temperature_w_per_m_k": {"100 K": 0.377, "150 K": 0.578, "200 K": 0.731, "250 K": 0.844, "300 K": 0.927, "400 K": 1.04, "500 K": 1.1, "600 K": 1.14}}, "dielectric_response": {"method": "Perturbation theory in r²SCAN+rVV10 by our DFT code, on a shifted 2×2×2 mesh, with the ions' part from the harmonic modes at Γ. One soft mode can dominate that part in a cell.", "known_error": "These weren't themselves checked against measurements. In 356 oxide cells both constants were a median 2% above those of a method in VASP, whose static constant erred by about 25% against measured oxides. That one was 1.6 to 1.8 times too high for five of nine films with much La or Zr, and only 0.4 to 0.6 of the four highest measured constants, those of Nb₂O₅, SrTa₂O₆, LaLuO₃ and a bismuth borate.", "electronic_dielectric_constant": 3.67, "static_dielectric_constant": 11.7, "mean_born_charges_e": {"Al": 2.68, "La": 3.96, "N": -2.43, "O": -2.1, "Si": 3.03}}, "run_times": ["r²SCAN+rVV10 relaxation, perturbation theory with a field and Allen–Feldman sums in our DFT code (103 atoms): 458 s on 16 vCPUs (AMD EPYC)."]}